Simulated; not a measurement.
{"formula": "C13H8N2O5", "space_group": "P-1", "property": "band gap", "method": {"name": "HSE06, without phonons or spin–orbit coupling, but for the values that name the coupling", "program": "dft", "known_error": ""}, "notes": ["HSE06's band edges were sought on its k-mesh, at points where the ground state's bands lie at or near their edges, and where its own levels pointed to a narrower gap. So a place that symmetry doesn't fix is usually taken from those bands, and is only rough.", "Coordinates of k are in the reciprocal axes of the conventional cell."], "values": {"band_gap_eV": 3.77, "gap_type": "indirect, but nearly direct", "valence_top_at": "zone-boundary point k = (0.5, 0, 0)", "conduction_bottom_at": "zone-boundary point k = (0.5, 0.5, 0)", "least_direct_gap_eV": 3.79, "least_direct_gap_at": "near k = (−0.44, 0.08, 0.35)", "band_gap_with_spin_orbit_eV": 3.77}, "structure": {"cell": {"a": 7.375, "b": 7.867, "c": 10.361, "alpha": 76.57, "beta": 85.62, "gamma": 69.96}, "sites": [["C", "2i", 0.0014, 0.0419, 0.2571], ["C", "2i", 0.0451, 0.2048, 0.2132], ["C", "2i", 0.0827, 0.8936, 0.1942], ["C", "2i", 0.1255, 0.9852, 0.6266], ["C", "2i", 0.1722, 0.2121, 0.1078], ["C", "2i", 0.2049, 0.9078, 0.0866], ["C", "2i", 0.252, 0.0678, 0.0428], ["C", "2i", 0.3067, 0.833, 0.6107], ["C", "2i", 0.3389, 0.4377, 0.4243], ["C", "2i", 0.3911, 0.6825, 0.7145], ["C", "2i", 0.4011, 0.8492, 0.4888], ["C", "2i", 0.4251, 0.2863, 0.5261], ["C", "2i", 0.4338, 0.4514, 0.3035], ["H", "2i", 0.0132, 0.6789, 0.7392], ["H", "2i", 0.0433, 0.7698, 0.2282], ["H", "2i", 0.2024, 0.5404, 0.4406], ["H", "2i", 0.2616, 0.7948, 0.0357], ["H", "2i", 0.3229, 0.6681, 0.8108], ["H", "2i", 0.3388, 0.9656, 0.4077], ["H", "2i", 0.3429, 0.0849, 0.9574], ["H", "2i", 0.372, 0.5667, 0.2217], ["O", "2i", 0.0826, 0.1353, 0.5476], ["O", "2i", 0.1225, 0.5202, 0.0994], ["O", "2i", 0.1856, 0.3968, 0.6726], ["O", "2i", 0.3576, 0.3756, 0.9843], ["O", "2i", 0.3973, 0.1242, 0.7381], ["N", "2i", 0.221, 0.3809, 0.0604], ["N", "2i", 0.329, 0.2686, 0.6546]], "relaxed_in": "r²SCAN+rVV10", "starting_structure": "a measured one from the Crystallography Open Database"}, "ground_state": {"method": "r²SCAN+rVV10", "program": "dft", "energy_above_hull_meV_per_atom": 469, "band_gap_eV": 2.66, "magnetic_order": "none"}, "notes_on_the_results": {"notes": ["Spin–orbit coupling doesn't change the gap in r²SCAN on this structure, and so is taken not to change HSE06's."]}, "run_times": {"this_property": ["HSE06 single point with band energies (56 atoms, 18 k-points, bands at 10 k-points): 49 s on 32 vCPUs (Intel Xeon).", "r²SCAN single point, 2 runs (56 atoms): 6 s (18 k-points) and 16 s (75 k-points) on 16 vCPUs (AMD EPYC).", "r²SCAN single point with band energies, 3 runs (56 atoms, 18 k-points): from 13 s (bands at 45 k-points) to 27 s (bands at 108 k-points) on 16 vCPUs (AMD EPYC), summing to 58 s.", "r²SCAN+SOC single point with band energies (56 atoms, 18 k-points, with a search for the band edges over many further k-points): 23 s on 16 vCPUs (AMD EPYC).", "Together these used 54 vCPU-minutes.", "Of these, the runs added for a study of the band edges with spin–orbit coupling (methods run: r²SCAN, r²SCAN+SOC) used 27 vCPU-minutes.", "A calculation may also rest on runs that weren't added for it."]}}